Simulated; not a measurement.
{"material": "amorphous Si₀.₆Sc₀.₄O₁.₈ on Ge", "family": "amorphous insulators on silicon, germanium and other cubic channels", "design": {"channel": "Ge", "host": "Si", "guest": "Sc", "share": 0.4, "nitrogen": 0}, "what": "one cell of amorphous Si₀.₆Sc₀.₄O₁.₈", "formula": "Sc16O72Si24", "method": "Quenched from the melt with the learned potential PET-MAD, which also gave the vibrations, and relaxed with its cell in r²SCAN (our DFT code). The gap with vibrations is from one snapshot, so its difference from the gap at rest is noisy. A gap is at Γ. It passes over one filled level for every 20 anions, and up to as many empty ones that are spread over fewer than ten atoms. The optical permittivity is from r²SCAN in VASP.", "check_against_measurements": {"summary": "This method failed its check, against internal photoemission from one group on 12 channels and photoemission from seven groups on silicon. Between channels, a change in the insulator's conduction edge over the channel's valence edge was 0.68 eV off (root mean square), where 0.5 was allowed and predicting no change gives 0.70. A change of insulator was 0.69 eV off for electrons, against 0.64, and 0.87 for holes, against 0.92. Without silica, both were about twice as far off as predicting no change. Against internal photoemission, the conduction edges of insulators other than silica lay 0.5 eV too low on silicon, on average, and 0.5 eV too high on germanium. Barriers for holes were 0.7 eV too high on average, and Al₂O₃'s and HfO₂'s on silicon 0.9 to 2.3 eV too high. Nine of the alloy channels weren't compared, SiGe among them. The channel's gap, which the barrier for electrons subtracts, is unchecked, as are the density, the permittivity and the bonds.", "properties": {}}, "caveats": ["By our own rule, a cell is partly crystallised if its cations' strongest Bragg peak is over half a perfect crystal's. Glassy ones have 0.15 to 0.4 of it, and some lie between.", "The hybrid's gaps of these glasses can miss those of real films by about 2 eV either way. Silica's is 9.9 eV against a measured 8.9 (Afanas'ev and Stesmans, 2000)."], "quench_ps": 14.4, "partly_crystallised": false, "density_g_cm3": 2.783, "optical_permittivity_zz": 2.813, "gap_ev": {"r2scan": 4.95, "hse06": 6.177, "dielectric_dependent_pbe0": 7.785, "dielectric_dependent_pbe0_with_vibrations": 7.606}, "cations": {"Sc": {"anions_around": 5.875, "median_bond_angstrom": 2.119}, "Si": {"anions_around": 4.042, "median_bond_angstrom": 1.625}}, "largest_force_left_ev_angstrom": 0.053, "structure_from_learned_potential": {"lattice_angstrom": [[11.539, 0.0, 0.0], [0.0, 11.539, 0.0], [0.0, 0.0, 11.539]], "sites_fractional": [["O", 0.8665, 0.8556, 0.8204], ["O", 0.6921, 0.5866, 0.1303], ["O", 0.0795, 0.0409, 0.8351], ["Si", 0.9309, 0.7066, 0.2309], ["Sc", 0.2499, 0.3771, 0.4219], ["O", 0.32, 0.1908, 0.4539], ["O", 0.2882, 0.3097, 0.2553], ["Si", 0.4482, 0.6586, 0.8836], ["Sc", 0.3827, 0.1524, 0.2958], ["O", 0.1265, 0.4083, 0.0909], ["Sc", 0.7728, 0.4242, 0.5761], ["O", 0.5454, 0.4446, 0.2461], ["O", 0.9685, 0.629, 0.7771], ["Sc", 0.7894, 0.9539, 0.4796], ["Sc", 0.7809, 0.8991, 0.1481], ["Sc", 0.7919, 0.0174, 0.8664], ["Si", 0.1121, 0.9147, 0.778], ["O", 0.9502, 0.4699, 0.5252], ["Si", 0.2991, 0.8657, 0.627], ["O", 0.4408, 0.132, 0.8897], ["O", 0.825, 0.1823, 0.8406], ["O", 0.1278, 0.3281, 0.5311], ["Si", 0.8654, 0.3076, 0.2209], ["Si", 0.1078, 0.1572, 0.9039], ["O", 0.3279, 0.7816, 0.3505], ["O", 0.6003, 0.8426, 0.1653], ["O", 0.3207, 0.2038, 0.6896], ["Sc", 0.529, 0.4929, 0.4433], ["O", 0.3372, 0.5248, 0.3565], ["O", 0.3936, 0.3763, 0.5339], ["O", 0.5093, 0.7587, 0.9596], ["O", 0.954, 0.9562, 0.4182], ["O", 0.7529, 0.2453, 0.2828], ["O", 0.459, 0.9598, 0.0308], ["O", 0.4387, 0.8504, 0.6088], ["Si", 0.6818, 0.1322, 0.3307], ["Si", 0.4308, 0.7073, 0.6329], ["O", 0.8757, 0.0356, 0.0258], ["O", 0.3751, 0.3853, 0.0418], ["O", 0.5172, 0.5397, 0.9193], ["O", 0.9893, 0.5855, 0.1714], ["Sc", 0.5246, 0.8241, 0.3273], ["O", 0.0801, 0.6016, 0.9674], ["O", 0.0274, 0.8917, 0.6678], ["O", 0.5986, 0.3659, 0.9956], ["O", 0.7928, 0.365, 0.1165], ["Si", 0.3588, 0.2222, 0.8218], ["Si", 0.288, 0.9136, 0.3785], ["O", 0.838, 0.7934, 0.5706], ["O", 0.1044, 0.8047, 0.8626], ["Si", 0.976, 0.4994, 0.3875], ["O", 0.5123, 0.178, 0.5898], ["O", 0.5865, 0.6563, 0.3262], ["O", 0.0271, 0.2647, 0.8766], ["O", 0.2817, 0.7222, 0.6485], ["Sc", 0.7323, 0.4873, 0.0025], ["Sc", 0.9492, 0.7344, 0.931], ["O", 0.216, 0.5996, 0.1629], ["Sc", 0.6198, 0.2944, 0.1561], ["O", 0.6846, 0.9176, 0.9798], ["O", 0.36, 0.1442, 0.1133], ["Si", 0.3868, 0.239, 0.5682], ["O", 0.4708, 0.6257, 0.5333], ["O", 0.9503, 0.2054, 0.1805], ["O", 0.2458, 0.9222, 0.5122], ["O", 0.4569, 0.6197, 0.1454], ["O", 0.5856, 0.1505, 0.0698], ["O", 0.0981, 0.1272, 0.044], ["O", 0.2379, 0.2144, 0.9009], ["O", 0.2455, 0.9336, 0.7355], ["Si", 0.4748, 0.4092, 0.9442], ["Si", 0.577, 0.5834, 0.2055], ["Si", 0.638, 0.2291, 0.5558], ["Si", 0.562, 0.8654, 0.0297], ["O", 0.9087, 0.7744, 0.098], ["O", 0.9045, 0.617, 0.3583], ["Sc", 0.7498, 0.6986, 0.4345], ["Si", 0.0503, 0.4038, 0.6164], ["O", 0.6263, 0.3426, 0.4748], ["Sc", 0.2161, 0.648, 0.3271], ["O", 0.65, 0.8512, 0.4362], ["Sc", 0.2357, 0.2774, 0.0918], ["O", 0.8034, 0.6213, 0.9166], ["O", 0.1259, 0.4857, 0.699], ["O", 0.7387, 0.0164, 0.2828], ["Sc", 0.1565, 0.6231, 0.8042], ["Si", 0.8859, 0.8717, 0.6787], ["O", 0.7234, 0.2718, 0.653], ["Si", 0.9035, 0.2925, 0.8134], ["O", 0.3122, 0.6345, 0.8831], ["O", 0.8169, 0.7828, 0.2813], ["O", 0.0495, 0.7778, 0.2887], ["O", 0.7654, 0.5351, 0.7009], ["O", 0.9276, 0.3889, 0.3139], ["O", 0.6971, 0.1229, 0.4721], ["O", 0.4225, 0.3474, 0.8293], ["Si", 0.4641, 0.0989, 0.0267], ["O", 0.8602, 0.4189, 0.8682], ["O", 0.5529, 0.1769, 0.2958], ["O", 0.9443, 0.3306, 0.6822], ["Si", 0.1017, 0.5463, 0.0936], ["Si", 0.8546, 0.5533, 0.8027], ["Sc", 0.3594, 0.4887, 0.1875], ["O", 0.9878, 0.9804, 0.1972], ["O", 0.1742, 0.963, 0.3122], ["O", 0.8114, 0.9911, 0.66], ["Si", 0.9748, 0.0876, 0.1091], ["O", 0.6979, 0.5445, 0.4782], ["O", 0.4043, 0.9814, 0.3385], ["O", 0.1145, 0.5139, 0.3802], ["O", 0.4933, 0.6819, 0.7529], ["Si", 0.0382, 0.9208, 0.3155]]}, "structure_after_r2scan": {"lattice_angstrom": [[11.287, -0.147, -0.074], [-0.147, 11.545, -0.176], [-0.074, -0.176, 11.658]], "sites_fractional": [["O", 0.8643, 0.8556, 0.8173], ["O", 0.7035, 0.5834, 0.1409], ["O", 0.0724, 0.0386, 0.8358], ["Si", 0.9307, 0.7082, 0.2308], ["Sc", 0.2446, 0.3761, 0.4165], ["O", 0.3098, 0.1897, 0.447], ["O", 0.2847, 0.3059, 0.2518], ["Si", 0.448, 0.6483, 0.8789], ["Sc", 0.3739, 0.1494, 0.2899], ["O", 0.1453, 0.4223, 0.0918], ["Sc", 0.7655, 0.4284, 0.5751], ["O", 0.5482, 0.4421, 0.2461], ["O", 0.9631, 0.6286, 0.7778], ["Sc", 0.7919, 0.9591, 0.4823], ["Sc", 0.7804, 0.897, 0.1487], ["Sc", 0.7915, 0.0155, 0.8694], ["Si", 0.1144, 0.9136, 0.7807], ["O", 0.9471, 0.477, 0.5309], ["Si", 0.3109, 0.8711, 0.6377], ["O", 0.425, 0.1134, 0.8833], ["O", 0.8128, 0.1804, 0.8364], ["O", 0.1199, 0.3294, 0.5246], ["Si", 0.8718, 0.3044, 0.2282], ["Si", 0.1013, 0.1597, 0.9004], ["O", 0.3352, 0.7871, 0.3621], ["O", 0.5995, 0.8377, 0.1594], ["O", 0.3129, 0.2026, 0.6852], ["Sc", 0.5238, 0.4937, 0.439], ["O", 0.3395, 0.522, 0.3499], ["O", 0.3859, 0.376, 0.5335], ["O", 0.5088, 0.7542, 0.9523], ["O", 0.9559, 0.9622, 0.4152], ["O", 0.7548, 0.2431, 0.2842], ["O", 0.4546, 0.9537, 0.0306], ["O", 0.4531, 0.8511, 0.6319], ["Si", 0.6771, 0.1313, 0.3274], ["Si", 0.4329, 0.7065, 0.6339], ["O", 0.8757, 0.0383, 0.0312], ["O", 0.3861, 0.3743, 0.0426], ["O", 0.5153, 0.5332, 0.9162], ["O", 0.9856, 0.5851, 0.1706], ["Sc", 0.528, 0.8264, 0.3218], ["O", 0.0763, 0.6066, 0.9706], ["O", 0.0313, 0.8856, 0.6683], ["O", 0.6129, 0.3714, 0.9996], ["O", 0.8052, 0.3573, 0.1206], ["Si", 0.3564, 0.2135, 0.8172], ["Si", 0.2999, 0.9203, 0.3908], ["O", 0.8367, 0.794, 0.5676], ["O", 0.1054, 0.8063, 0.8641], ["Si", 0.9748, 0.506, 0.3956], ["O", 0.5031, 0.1763, 0.5821], ["O", 0.585, 0.6577, 0.3244], ["O", 0.0184, 0.2638, 0.8736], ["O", 0.282, 0.7277, 0.6446], ["Sc", 0.7541, 0.4845, 0.0156], ["Sc", 0.9475, 0.7382, 0.932], ["O", 0.2169, 0.6165, 0.169], ["Sc", 0.6206, 0.2941, 0.1548], ["O", 0.6843, 0.9173, 0.9798], ["O", 0.3499, 0.1362, 0.1079], ["Si", 0.3765, 0.2384, 0.564], ["O", 0.4684, 0.6328, 0.5261], ["O", 0.9627, 0.205, 0.1932], ["O", 0.2678, 0.9347, 0.5248], ["O", 0.4614, 0.6109, 0.1392], ["O", 0.5769, 0.1551, 0.0591], ["O", 0.0973, 0.1351, 0.0401], ["O", 0.2339, 0.2193, 0.8952], ["O", 0.2517, 0.9372, 0.7448], ["Si", 0.4848, 0.4021, 0.9451], ["Si", 0.5807, 0.5786, 0.206], ["Si", 0.6314, 0.2297, 0.5515], ["Si", 0.5597, 0.862, 0.0264], ["O", 0.9109, 0.7753, 0.0994], ["O", 0.9054, 0.6208, 0.3601], ["Sc", 0.7477, 0.7004, 0.4314], ["Si", 0.0468, 0.4036, 0.615], ["O", 0.6195, 0.342, 0.4731], ["Sc", 0.2232, 0.6509, 0.3357], ["O", 0.6512, 0.8551, 0.4356], ["Sc", 0.2363, 0.275, 0.0878], ["O", 0.8018, 0.6203, 0.9204], ["O", 0.1268, 0.4844, 0.6997], ["O", 0.7331, 0.016, 0.2776], ["Sc", 0.1513, 0.6225, 0.8061], ["Si", 0.886, 0.8712, 0.6779], ["O", 0.7179, 0.2754, 0.6507], ["Si", 0.8937, 0.2906, 0.8062], ["O", 0.3083, 0.629, 0.8823], ["O", 0.8158, 0.7831, 0.2801], ["O", 0.0525, 0.7823, 0.2901], ["O", 0.7517, 0.5357, 0.7035], ["O", 0.9308, 0.3911, 0.322], ["O", 0.6922, 0.1241, 0.4677], ["O", 0.4371, 0.3308, 0.8314], ["Si", 0.4542, 0.0922, 0.0204], ["O", 0.8552, 0.4185, 0.8629], ["O", 0.5488, 0.1777, 0.2874], ["O", 0.9407, 0.3283, 0.6789], ["Si", 0.1038, 0.5564, 0.095], ["Si", 0.8454, 0.5529, 0.8035], ["Sc", 0.3492, 0.4893, 0.1787], ["O", 0.0025, 0.9835, 0.1966], ["O", 0.1838, 0.9681, 0.3259], ["O", 0.8168, 0.9922, 0.6599], ["Si", 0.9801, 0.0894, 0.1137], ["O", 0.6962, 0.5454, 0.475], ["O", 0.4165, 0.9856, 0.3423], ["O", 0.1163, 0.5217, 0.389], ["O", 0.4914, 0.6627, 0.7484], ["Si", 0.0441, 0.9251, 0.3167]]}, "run_times": ["r²SCAN and HSE06 on the channel's crystal in our DFT code (8 atoms): 44 s on 16 vCPUs (Intel Xeon).", "melt, quench and vibrations of the glass with PET-MAD, 6 runs (112 atoms): 978 to 3,005 s each on 4 vCPUs (AMD EPYC, Intel Xeon).", "r²SCAN relaxation of the glass in our DFT code, 6 runs (112 atoms): 117 to 459 s each on 16 vCPUs (AMD EPYC).", "levels of the glass in our DFT code, once with HSE06 and twice with dielectric-dependent PBE0, 6 runs (112 atoms): 226 to 379 s each on 16 vCPUs (AMD EPYC, Intel Xeon).", "melt and quench of the insulator on the channel with PET-MAD, 10 runs (244 atoms): 617 to 1,587 s each on 16 vCPUs (AMD EPYC, Intel Xeon).", "r²SCAN relaxation of the stack in our DFT code, 10 runs (244 atoms): 232 to 1,167 s each on 16 vCPUs (AMD EPYC, Intel Xeon)."]}